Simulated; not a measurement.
{"formula": "Tl3CuBr9", "space_group": "Cc", "property": "orbital make-up of the electronic states", "method": {"name": "r²SCAN+U+rVV10 (U = 3 eV on Cu), with Löwdin's projections of the states", "program": "our DFT code", "known_error": "In our tests on eleven compounds of Cr to Ni, VASP's U, which acts on other orbitals than our DFT code's, gave the d states 1 to 9 points more of the valence edge, in one made the lowest empty state another band's, and moved the d states' centre up by up to 0.4 eV and the anion's p down by up to 0.6 in the five where those were compared, while another choice of orbitals often changes a share by 10 to 60% of itself."}, "notes": ["Our DFT code projects the states on free atoms' orbitals, made orthogonal by Löwdin's method, and our own script averages over energy, so counts and shares are approximate.", "A shell's centre is the mean energy of the middle 80% of its filled states, over all its element's atoms, and its marks are the means around their 10% and 90% points. Its count includes its share of the bonds, so a formally empty shell has one too.", "Energies are from the valence-band top, and states are counted down to −12 eV, or −17 for Tl 6s, Tl 6p and Br 4p. A shell may have gaps between its marks, so its centre is a mean and needn't be a level. Weight in a distant band can pull a mark far out, and the centre too.", "The U lowers the filled states of the shell that it acts on and raises the empty ones, so these figures depend on its size.", "The shares of the highest filled and the lowest empty state are means over any states that are degenerate with them. Those within 0.3 eV can differ, since a flatter band nearby can outweigh that state.", "The rest of the states lies in shells that aren't named, such as most elements' outer s, or in no orbital, as between the atoms. Most metals' empty p shells aren't projected on, so their neighbours' counts and shares take in part of that weight.", "These states are calculated without spin–orbit coupling, which would split Br 4p and Tl 6p.", "The remaining notes are on the crystal's structure and ground state.", "In our tests on five chlorides and bromides, the gap in r²SCAN with a U was up to 1.5 eV too narrow.", "r²SCAN+U+rVV10 can choose the wrong magnetic order, or give one to a crystal that really has none.", "Where Cu is beyond divalent, the gap and the moments can be false: r²SCAN with a U gave both to LaCuO₃, whose films are paramagnetic metals (Wang et al., arXiv:2504.07369, 2025)."], "caution": "The crystal's structure or ground state is in some doubt; see the notes after the results.", "values": {"filled_shells": {"Tl 6s": {"electrons_per_atom": 1.4, "centre_eV": -4.8, "lower_mark_eV": -8.5, "upper_mark_eV": -1.0}, "Tl 6p": {"electrons_per_atom": 1.2, "centre_eV": null, "lower_mark_eV": null, "upper_mark_eV": -1.4}, "Cu 3d": {"electrons_per_atom": 9.5, "centre_eV": -3.44, "lower_mark_eV": -4.6, "upper_mark_eV": -1.9}, "Br 4p": {"electrons_per_atom": 5.3, "centre_eV": -1.74, "lower_mark_eV": -4.0, "upper_mark_eV": -0.5}}, "shares_within_0.3_eV_of_the_valence_band_top_percent": {"Br 4p": 83, "Tl 6s": 11, "Cu 3d": 4, "Tl 6p": 1, "the rest": 1}, "shares_within_0.3_eV_of_the_conduction_band_bottom_percent": {"Br 4p": 54, "Cu 3d": 38, "Tl 6s": 3, "Tl 6p": 2, "the rest": 3}, "shares_of_the_highest_filled_state_percent": {"Br 4p": 74, "Tl 6s": 23, "Cu 3d": 2, "the rest": 1}, "shares_of_the_lowest_empty_state_percent": {"Br 4p": 52, "Cu 3d": 36, "Tl 6s": 6, "Tl 6p": 2, "the rest": 3}, "other_spins_edge_below_the_valence_band_top_eV": 0.03, "other_spins_edge_above_the_conduction_band_bottom_eV": 0.64, "top_and_bottom_have_opposite_spins": false}, "structure": {"cell": {"a": 18.704, "b": 7.633, "c": 12.729, "beta": 110.89}, "sites": [["Tl", "4a", 0, -0.0365, 0], ["Tl", "4a", 0.1289, 0.4032, 0.0878], ["Tl", "4a", 0.3306, 0.183, 0.5439], ["Cu", "4a", 0.2227, 0.1552, 0.8252], ["Br", "4a", 0.0242, 0.3122, 0.4071], ["Br", "4a", 0.0903, 0.0284, 0.2045], ["Br", "4a", 0.1603, 0.4248, 0.8348], ["Br", "4a", 0.2126, 0.0601, 0.0035], ["Br", "4a", 0.2822, 0.3189, 0.7066], ["Br", "4a", 0.2932, 0.1129, 0.3195], ["Br", "4a", 0.3631, 0.5383, 0.5289], ["Br", "4a", 0.4554, 0.0085, 0.6304], ["Br", "4a", 0.4845, 0.2736, 0.37]], "relaxed_in": "r²SCAN+U+rVV10 (U = 3 eV on Cu)", "starting_structure": "a calculated one from the Alexandria database"}, "ground_state": {"method": "r²SCAN+U+rVV10", "program": "our DFT code", "energy_above_hull_meV_per_atom": 58, "magnetic_order": "ferromagnetic", "kind_of_order_is_decided_in_this_method": false}, "notes_on_the_results": {"notes": ["Part of Tl 6p lies far down, among the s bands, which pull its lower mark down to −14.5 eV, and can pull its centre too, which comes out at −5.51 eV, so neither is given as a value.", "The remaining notes are on the crystal's structure and ground state.", "The crystal's relaxation moved far from the starting structure.", "The magnetic order is undecided, since the lowest states are too close to rank with confidence.", "The electrons with a U may settle in several states, and this is the lowest that a search found in this cell."]}, "run_times": {"this_property": ["Our DFT code, r²SCAN+U+rVV10 single point with density of states (26 atoms, 75 k-points, 320-point k-mesh for the density of states, spin-polarised): 15 min on 16 vCPUs (Intel Xeon)."]}}